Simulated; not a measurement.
{"formula": "Ac2Pa2O7", "space_group": "Fd-3m", "property": "Bader charges", "method": {"name": "r²SCAN, with Bader's analysis of the density", "program": "our DFT code", "known_error": "In our tests on over 100 crystals, our DFT code's and VASP's mean charges of an element differed by 0.01 e in the median, and by about 0.3 e at most, in perchlorates, where our DFT code's match a calculation with all the electrons."}, "notes": ["Sites are numbered by element in the order of the structure's list, and are given only where an element's atoms differ by 0.05 e or more.", "A Bader charge is not an oxidation state: in a salt it's usually smaller, and in an alloy it also counts how the atoms share the space.", "Our own script averages the atoms' charges, and gives any maximum of the density on a bond between two like atoms of a non-metal or metalloid to those atoms.", "The values leave out spin–orbit coupling.", "The remaining notes are on the crystal's structure and ground state.", "Few compounds of Pa have been made, so a missing competing phase is likelier than usual.", "The ground state's two gaps alone don't show whether spin–orbit coupling has inverted the bands.", "Where empty 5f levels set the gap, that in r²SCAN can be far narrower than a hybrid functional's, and we haven't tested it against measurement.", "With spin–orbit coupling a gap in r²SCAN is usually too narrow, unless the bands are inverted, so it needn't be nearer the real one than the gap without."], "structure": {"origin_choice": 2, "cell": {"a": 11.33}, "sites": [["Ac", "16c", 0, 0, 0], ["Pa", "16d", 0.5, 0.5, 0.5], ["O", "8a", 0.125, 0.125, 0.125], ["O", "48f", 0.4054, 0.125, 0.125]], "relaxed_in": "r²SCAN", "starting_structure": "a calculated one from the Alexandria database"}, "values": {"mean_charges_e": {"Ac": 2.27, "Pa": 2.55, "O": -1.37}, "charges_of_unlike_sites_e": {"O1": -1.47, "O2": -1.36}, "mean_basin_volumes_Å3": {"Ac": 21.0, "Pa": 19.0, "O": 14.5}, "electrons_outside_the_atoms_per_formula_unit": 0.02}, "ground_state": {"method": "r²SCAN", "program": "our DFT code", "energy_above_hull_meV_per_atom": 0, "magnetic_order": "none"}, "notes_on_the_results": {"notes": ["The density has maxima away from the nuclei, whose 0.02 electrons per formula unit belong to no atom."]}, "run_times": {"this_property": ["Our DFT code, r²SCAN single point with Bader charges (22 atoms, 5×5×5 k-mesh): 57 s on 4 vCPUs (Intel Xeon)."]}}